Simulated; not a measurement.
{"formula": "Cs3Pb2NpSe6", "space_group": "C2/m", "property": "electric field gradients and quadrupole couplings", "method": {"name": "r²SCAN+rVV10", "program": "dft", "known_error": "In our tests on 74 crystals, none a known magnet or with a U, 83 quadrupole couplings lay typically 10% from the measured ones, but small ones can be far off, and in four salts with nearly degenerate d orbitals Fe's Mössbauer splittings were mostly 1.6 to 3 times too large."}, "notes": ["The gradients are for atoms at rest. Vzz is the tensor's principal value of largest size. A coupling is the size of eQVzz/h, for the isotope's tabulated quadrupole moment Q (Stone, IAEA, INDC(NDS)-0833, 2021). A site's number counts its element's sites in the structure's order.", "Spin–orbit coupling is left out, which can move the gradients at and beside Pb and Np. In our tests it moved some heavy elements' by next to nothing, and Bi's in Bi₂Se₃ by over half.", "We haven't compared a gradient at Pb with measurement, so the known error doesn't cover it.", "The gradients are those of the magnetic state, whose order, uneven filling of the orbitals or slight distortion can give a site a gradient or an asymmetry that the structure's symmetry forbids. Where it makes a site's atoms differ, the largest is given. An NQR line leaves out the hyperfine field of that order, which would split it.", "The remaining notes are on the crystal's structure and ground state.", "A partly filled 5f shell has several states in r²SCAN, and a calculation can end in one that is up to 0.1 eV per atom above the lowest, with another gap and another ranking of the magnetic orders.", "The ground state's moments on neptunium are the spins alone, without the orbital moments that spin–orbit coupling brings. The real moments on neptunium, and their order, may be quite different, or they may vanish.", "The ground state's band edges weren't searched for again with spin–orbit coupling, so its gap with that may be too wide. The ground state's two gaps alone don't show whether spin–orbit coupling has inverted the bands.", "r²SCAN+rVV10 can give a metal moments that are too large, or that the real one lacks, and can choose the wrong order."], "caution": "Some of these results are doubtful; see the notes after them.", "values": {"sites": {"Cs1": {"Vzz_1e21_V_per_m2": -13.4, "asymmetry": 0.18, "Vzz_axis": "at 38° to its shortest bond (to Se)", "isotope": "133Cs", "quadrupole_coupling_size_MHz": 1.11, "highest_NQR_line_MHz": 0.238}, "Cs2": {"Vzz_1e21_V_per_m2": -12.8, "asymmetry": 0.11, "Vzz_axis": "at 39° to its shortest bond (to Se)", "isotope": "133Cs", "quadrupole_coupling_size_MHz": 1.06, "highest_NQR_line_MHz": 0.227}, "Pb": {"Vzz_1e21_V_per_m2": -1.26, "asymmetry": 0.88}, "Np": {"Vzz_1e21_V_per_m2": null}, "Se1": {"Vzz_1e21_V_per_m2": -9.23, "asymmetry": 0.45}, "Se2": {"Vzz_1e21_V_per_m2": -9.33, "asymmetry": 0.69}}}, "structure": {"cell": {"a": 7.559, "b": 13.056, "c": 8.603, "beta": 106.78}, "sites": [["Cs", "2a", 0, 0, 0], ["Cs", "4g", 0, 0.3228, 0], ["Pb", "4h", 0, 0.1653, 0.5], ["Np", "2d", 0, 0.5, 0.5], ["Se", "4i", 0.2551, 0, 0.6942], ["Se", "8j", 0.2178, 0.3446, 0.6889]], "relaxed_in": "r²SCAN+rVV10", "starting_structure": "a calculated one from the Alexandria database"}, "ground_state": {"method": "r²SCAN+rVV10", "program": "dft", "energy_above_hull_meV_per_atom": 0, "magnetic_order": "antiferromagnetic", "kind_of_order_is_decided_in_this_method": false}, "notes_on_the_results": {"notes": ["In 10²¹ V/m², Vzz comes out as +2.91 (asymmetry 0.95) at Np. That isn't given as a value, since the f shell may be partly filled, and this calculation can't be relied on for which of its orbitals are filled.", "At Pb, Se1 and Se2, a coarser mesh of k-points may change the gradient by up to a quarter, or by 0.04 × 10²¹ V/m² where it is small.", "Where the asymmetry is near 1, Vzz's sign and axis say little.", "The remaining notes are on the crystal's structure and ground state.", "The magnetic order is undecided, since the states that were compared may fill their orbitals differently.", "The ground state's Fermi level lies about 0.4 eV below a gap of about 0.8 eV, with 2 holes between them for every 24 atoms. r²SCAN puts the filled 5f levels of neptunium too high and the empty ones too low, which can close a gap."]}, "run_times": {"this_property": ["r²SCAN+rVV10 single point with electric field gradients, 2 runs (24 atoms, spin-polarised): 3.5 min (240 k-points) and 15 min (120 k-points) on 32 vCPUs (AMD EPYC).", "r²SCAN+rVV10 single point with electric field gradients, with its SCF unconverged (24 atoms, 120 k-points, spin-polarised): 21 min on 16 vCPUs (Intel Xeon).", "Together these used 15 vCPU-hours."]}}